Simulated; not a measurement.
{"formula": "Co4Al11", "space_group": "P-1", "property": "Bader charges", "method": {"name": "r²SCAN, with Bader's analysis of the density", "program": "our DFT code", "known_error": "In our tests on over 100 crystals, our DFT code's and VASP's mean charges of an element differed by 0.01 e in the median, and by about 0.3 e at most, in perchlorates, where our DFT code's match a calculation with all the electrons."}, "notes": ["Sites are numbered by element in the order of the structure's list, and are given only where an element's atoms differ by 0.05 e or more.", "A Bader charge is not an oxidation state: in a salt it's usually smaller, and in an alloy it also counts how the atoms share the space.", "Our own script averages the atoms' charges, and gives any maximum of the density on a bond between two like atoms of a non-metal or metalloid to those atoms.", "Electrons between the atoms, as in an electride, count as an atom's unless the density has a maximum there.", "The remaining notes are on the crystal's structure and ground state.", "r²SCAN puts the magnetic metals Cr, Fe and Co too low in energy beside many of their compounds, so one that has been made can seem unstable, most of all where that element is among its competing phases."], "values": {"mean_charges_e": {"Co": -3.85, "Al": 1.4}, "charges_of_unlike_sites_e": {"Co1": -3.99, "Co2": -3.72, "Al1": 1.24, "Al2": 1.61, "Al3": 1.21, "Al4": 1.51, "Al5": 1.37, "Al6": 1.4}, "mean_basin_volumes_Å3": {"Co": 26.9, "Al": 8.6}}, "structure": {"cell": {"a": 4.802, "b": 4.878, "c": 9.13, "alpha": 89.17, "beta": 74.49, "gamma": 78.88}, "sites": [["Co", "2i", 0.2429, 0.6864, 0.1384], ["Co", "2i", 0.4564, 0.3793, 0.3726], ["Al", "1a", 0, 0, 0], ["Al", "2i", 0.0706, 0.4916, 0.6222], ["Al", "2i", 0.1448, 0.9769, 0.7144], ["Al", "2i", 0.2408, 0.4537, 0.8759], ["Al", "2i", 0.3265, 0.887, 0.4107], ["Al", "2i", 0.4005, 0.1699, 0.1347]], "relaxed_in": "r²SCAN", "starting_structure": "a guess, made by putting other elements into another crystal's structure, and relaxing or resizing it with learned potentials"}, "ground_state": {"method": "r²SCAN", "program": "our DFT code", "energy_above_hull_meV_per_atom": 75, "magnetic_order": "none"}, "run_times": {"this_property": ["Our DFT code, r²SCAN single point with Bader charges (15 atoms, 480 k-points): 32 s on 16 vCPUs (AMD EPYC)."]}}